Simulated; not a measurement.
{"formula": "CoReF6", "space_group": "R-3", "property": "band gap", "method": {"name": "HSE06, without phonons or spin–orbit coupling", "program": "dft", "known_error": "In our tests on 44 magnetic insulators of 3d metals, HSE06 missed the measured gap, mostly an edge of absorption, by 0.7 eV on average, and was usually too wide."}, "notes": ["The least direct gap is taken within one spin.", "Excitations within a partly filled d shell can absorb light far below this gap.", "Spin–orbit coupling, which is left out, may change this gap.", "An atomic sphere holds only a third to three quarters of a 4d or 5d ion's spin.", "Coordinates of k are in the reciprocal axes of the conventional cell.", "The remaining notes are on the crystal's structure and ground state.", "The magnetic orders were compared without spin–orbit coupling, which is strong on Re, and can change which is lowest.", "r²SCAN+U can choose the wrong magnetic order, or give one to a crystal that really has none."], "structure": {"cell": {"a": 5.101, "c": 13.812}, "sites": [["Co", "3a", 0, 0, 0], ["Re", "3b", 0, 0, 0.5], ["F", "18f", 0.0083, 0.3665, 0.2487]], "relaxed_in": "r²SCAN+U (U = 2.3 eV on Co)", "starting_structure": "a calculated one, made by putting other elements into a structure from the Materials Project or the Crystallography Open Database and relaxing it with the learned potential PET-OMat"}, "values": {"band_gap_eV": 3.97, "gap_type": "between opposite spins", "valence_top_at": "zone-boundary point k = (0, 0.5, 1)", "conduction_bottom_at": "zone-boundary point k = (0, 0.5, 1)", "least_direct_gap_eV": 4.46, "least_direct_gap_at": "zone-boundary point k = (0, 0.5, 1)", "band_gap_with_spin_orbit_eV": null, "sizes_of_the_largest_moments_within_atomic_spheres_μB": {"Co": 2.65, "Re": 1.51}}, "ground_state": {"method": "r²SCAN+U", "program": "dft", "energy_above_hull_meV_per_atom": 0, "band_gap_eV": 2.53, "band_gap_with_spin_orbit_eV": 2.2, "magnetic_order": "ferrimagnetic"}, "notes_on_the_results": {"notes": ["The valence top is in the spin of the negative moments, and the conduction bottom in the other.", "HSE06 with spin–orbit coupling isn't set up here for magnets. The change that the coupling makes in r²SCAN+U would leave a gap of 3.64 eV, but what it does to this partly filled shell there needn't hold in HSE06."]}, "run_times": {"this_property": ["HSE06 single point with band energies (8 atoms, 4×4×4 k-mesh, bands at 1 k-point, spin-polarised): 8 s on 16 vCPUs (AMD EPYC)."]}}